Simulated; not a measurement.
{"molecule": "GeCl2(PH3)", "what": "The cross section and rate for the ionisation of dichloro(phosphine)germanium by electrons, with its polarisability, in the gas", "formula": "H3Cl2GeP", "ligands": {"PH3": "phosphine"}, "about": "Each species is calculated as one molecule in vacuum, in its lowest form found. Molecules are chosen to fill series, and some have never been made.", "series": ["The ions of MCl2(PH3), in the gas", "The ions of GeCl2L (L neutral), in the gas"], "method": {"structure": "The lowest form found of the neutral, a singlet, from starts that the learned potential OrbMol-v2 proposed. It was relaxed in ωB97X-D3(BJ), in PySCF.", "cross_section": "The binary-encounter-Bethe (BEB) model of Kim and Rudd (Phys. Rev. A 50, 3954), a formula with no fitted constant, on the binding and kinetic energies of Hartree–Fock orbitals from PySCF 2.15.1. Those are in def2-TZVP. The level with the largest share (94%) of the orbital that ωB97X-D3(BJ)'s ion lacks is moved to ωB97M-V's vertical ionisation energy, as is any that lies above that, and the others keep Hartree–Fock's energies, which are often too deep. The rates depend strongly on those levels, so they're rougher than the peak. It's the total over all the ions that a collision gives, but leaves out excitation followed by autoionisation. Orbitals of like energies are listed together. Atoms beyond Ne have that basis uncontracted, and SBKJC core potentials, after Huo and Kim (Chem. Phys. Lett. 319, 576). Ionisation from those cores is left out.", "on_G₀W₀'s_levels": "The same sum, on ωB97X-D3(BJ)'s orbitals in that basis, with their binding energies from PySCF's G₀W₀ (density-fitted, by analytic continuation), and with no level moved. Each estimates a band of the photoelectron spectrum, without spin–orbit coupling, though beyond about 20 eV a real band often breaks up into satellites. Levels that DFT puts deeper than 40 eV only keep DFT's energies, and are marked so. A level's make-up is Löwdin's, in the free atoms' orbitals.", "dipole_and_polarisability": "ωB97M-V without its VV10 term, in PySCF, with all electrons in x2c-TZVPPall and diffuse functions. The polarisability is the electronic part alone, from the dipole in small static fields."}, "checks_against_measurements": ["On 13 measured peak cross sections of main-group molecules (etchants, CO2 and halides of Si, Ga, Ge and Sn), BEB on Hartree–Fock's levels is off by a mean of 1.54 Å² (20.6%), and it misses the limits that were set beforehand (20% in values, 50% in their differences, and 85% of those with the right sign). Its mean signed error is -9.8%, and its largest is 3.71 Å². Its differences between related molecules are 38% off, and 10 of the 11 that are clearly not zero have the right sign. On those 13, BEB on G₀W₀'s levels is off by 22.7%, and misses the limits too. On 7 more (alcohols, oxides of nitrogen and C2H2), which are too few to judge, the two are off by 12.5% and 20.6%, or 16.1% and 19.5% with a rough value for SiMe4.", "The rates, and the cross sections away from the peak, aren't checked.", "On 240 measured photoelectron bands up to 20 eV, of 50 small closed-shell molecules with no metal (matched in order), G₀W₀ is off by a mean of 0.24 eV (1.6%) and at most 1.0 eV, which passes the limit of 3% that was set beforehand. On 58 measured first bands of closed shells, many with heavy atoms, G₀W₀ is off by a mean of 0.15 eV (1.3%) and at most 0.5 eV, which passes the limit of 3% that was set beforehand. Radicals' aren't checked.", "On 16 measured polarisabilities (of hydrides, halides, three metallocenes and OsO4), ωB97M-V is off by a mean of 0.31 Å³ (3.6%), which passes the limit of 6% that was set beforehand, as do its trends. It had no case like this one, so this counts as unchecked."], "vertical_ionisation_energy_eV": {"ωB97M-V": 9.26, "PBE0-D3(BJ)": 9.09, "r²SCAN-D4": 9.01, "B2GP-PLYP-D3(BJ)": 9.19, "CCSD(T)": 9.31}, "Hartree–Fock_orbitals_[binding_eV,kinetic_eV,electrons]": [[9.4, 17.6, 2, "moved to the ionisation energy"], [11.4, 21.9, 2], [11.5, 24.1, 2], [12.0, 22.7, 2], [12.7, 20.1, 2], [13.4, 21.3, 2], [13.6, 17.3, 2], [16.2, 16.7, 4], [18.2, 13.3, 2], [25.1, 10.3, 2], [28.4, 14.6, 2], [29.1, 12.8, 2]], "BEB_cross_section_Å²": {"10 eV": 0.163, "12 eV": 0.742, "15 eV": 2.76, "20 eV": 6.37, "30 eV": 11.0, "50 eV": 14.2, "70 eV": 14.5, "100 eV": 13.6, "200 eV": 10.2, "500 eV": 5.72, "1000 eV": 3.4}, "its_peak": {"eV": 64, "Å²": 14.6}, "BEB_rate_coefficient_for_Maxwellian_electrons_m³_per_s": {"kT = 2 eV": {"value": 4.6e-16, "with_the_methods'_highest_and_lowest_ionisation_energies": [4.5e-16, 5.1e-16]}, "kT = 3 eV": {"value": 3.6e-15, "with_the_methods'_highest_and_lowest_ionisation_energies": [3.6e-15, 3.8e-15]}, "kT = 5 eV": {"value": 2.3e-14, "with_the_methods'_highest_and_lowest_ionisation_energies": [2.3e-14, 2.4e-14]}, "kT = 10 eV": {"value": 1.1e-13, "with_the_methods'_highest_and_lowest_ionisation_energies": [1.1e-13, 1.1e-13]}}, "on_G₀W₀'s_levels": {"G₀W₀_levels_[binding_eV,kinetic_eV,electrons,make-up]": [[9.3, 18.9, 2, "39% Cl 3p, 25% Ge 4s"], [10.7, 23.3, 4, "87% Cl 3p"], [11.2, 22.8, 2, "97% Cl 3p"], [11.9, 19.7, 2, "82% Cl 3p"], [12.6, 21.3, 2, "81% Cl 3p"], [12.8, 16.8, 2, "43% Cl 3p, 30% P 3p"], [15.4, 16.6, 4, "48% H 1s, 46% P 3p"], [16.7, 13.2, 2, "44% Ge 4s, 27% Cl 3p"], [22.4, 10.4, 2, "56% P 3s, 34% H 1s"], [23.9, 14.8, 2, "90% Cl 3s"], [24.6, 12.5, 2, "78% Cl 3s"]], "BEB_cross_section_Å²": {"10 eV": 0.137, "12 eV": 1.0, "15 eV": 3.47, "20 eV": 7.55, "30 eV": 12.7, "50 eV": 16.0, "70 eV": 16.1, "100 eV": 15.0, "200 eV": 11.2, "500 eV": 6.2, "1000 eV": 3.67}, "its_peak": {"eV": 61, "Å²": 16.2}, "BEB_rate_coefficient_for_Maxwellian_electrons_m³_per_s": {"kT = 2 eV": 5.7e-16, "kT = 3 eV": 4.4e-15, "kT = 5 eV": 2.7e-14, "kT = 10 eV": 1.3e-13}, "agreement": "Its first level, at 9.34 eV, is 1% above ωB97M-V's vertical ionisation energy. Its peak is 12% above that on Hartree–Fock's levels, and its rate at kT = 3 eV is 22% above theirs."}, "in_ωB97M-V": {"dipole_moment_D": 4.58, "mean_polarisability_Å³": 13.9}, "atoms_in_ωB97X-D3(BJ)_Å": "Ge 0.000 0.000 0.000; Cl 0.083 -1.719 1.435; Cl 0.592 1.646 1.400; P 2.504 -0.384 -0.146; H 3.047 -0.438 1.144; H 3.016 -1.568 -0.707; H 3.343 0.566 -0.755", "run_times": ["ωB97X-D3(BJ) relaxations of a neutral species, with its vibrations, and its single points in four functionals and with spin–orbit coupling, and its ions at that structure, its Hartree–Fock orbitals and its dipole in small fields, in PySCF (7 atoms): 483 s on 4 vCPUs (AMD EPYC).", "ωB97X-D3(BJ) single points of a neutral and its cation, with the neutral's Hartree–Fock orbitals and G0W0 levels, in PySCF (7 atoms): 61 s on 4 vCPUs (Intel Xeon)."]}